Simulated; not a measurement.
{"formula": "Li2ZnCl4", "space_group": "Pnma", "property": "infrared spectrum", "method": {"name": "r²SCAN, from the harmonic vibrations at Γ and the Born charges", "program": "dft", "known_error": "In our tests of r²SCAN on 200 measured infrared and Raman lines of 41 crystals, half of the frequencies were within 1.6% and nine in ten within 7%, soft ones worst, but no intensity was compared with a measurement."}, "notes": ["By symmetry, the optical modes are 11Ag + 7B1g + 11B2g + 7B3g, seen in Raman spectra alone; 13B1u + 9B2u + 13B3u, seen in infrared spectra alone; and 10Au, seen in neither.", "Only a few kinds of bond are examined in naming a mode's motion, so it may also stretch others.", "The lines are at their harmonic, transverse frequencies. Stability away from Γ wasn't calculated. Intensities are areas, averaged over directions and for a mole of the formula as it's written. A relative one has the largest as 100, and is null where symmetry forbids the line. Brackets give the direction of the field that is absorbed. Only the main shares of the kinetic energy are given.", "The remaining notes are on the crystal's structure and ground state.", "The gap of a halide in r²SCAN is typically 25 to 35% too narrow, by our tests."], "structure": {"cell": {"a": 12.722, "b": 7.383, "c": 6.082}, "sites": [["Li", "4a", 0, 0, 0], ["Li", "4c", 0.2311, 0.25, 0.4943], ["Zn", "4c", 0.4113, 0.25, 0.9166], ["Cl", "4c", 0.074, 0.25, 0.7462], ["Cl", "4c", 0.411, 0.25, 0.2837], ["Cl", "8d", 0.1657, 0.5071, 0.2509]], "relaxed_in": "r²SCAN", "starting_structure": "a measured one from the Crystallography Open Database"}, "values": {"infrared_active_lines": 35, "strongest_line_cm-1": 252, "its_intensity_km_per_mol": 321, "total_intensity_km_per_mol": 1773, "highest_polar_longitudinal_frequency_cm-1": 370, "lines": [{"frequency_cm-1": 36, "symmetry": "Au", "relative_intensity": null, "raman_active": false, "kinetic_energy": "Cl 56%, Zn 39%", "motion": "shifts ZnCl₄ groups"}, {"frequency_cm-1": 47, "symmetry": "B3u (∥ a)", "relative_intensity": 0, "raman_active": false, "kinetic_energy": "Cl 59%, Zn 35%", "motion": "shifts ZnCl₄ groups"}, {"frequency_cm-1": 59, "symmetry": "B1g", "relative_intensity": null, "raman_active": true, "kinetic_energy": "Cl 49%, Zn 48%", "motion": "shifts ZnCl₄ groups"}, {"frequency_cm-1": 62, "symmetry": "Ag", "relative_intensity": null, "raman_active": true, "kinetic_energy": "Cl 56%, Zn 42%", "motion": "shifts ZnCl₄ groups"}, {"frequency_cm-1": 63, "symmetry": "B3g", "relative_intensity": null, "raman_active": true, "kinetic_energy": "Cl 62%, Zn 34%"}, {"frequency_cm-1": 66, "symmetry": "B2g", "relative_intensity": null, "raman_active": true, "kinetic_energy": "Zn 60%, Cl 39%", "motion": "shifts ZnCl₄ groups"}, {"frequency_cm-1": 69, "symmetry": "Ag", "relative_intensity": null, "raman_active": true, "kinetic_energy": "Cl 50%, Zn 47%", "motion": "shifts ZnCl₄ groups"}, {"frequency_cm-1": 72, "symmetry": "B1u (∥ c)", "relative_intensity": 0, "raman_active": false, "kinetic_energy": "Zn 63%, Cl 36%", "motion": "shifts ZnCl₄ groups"}, {"frequency_cm-1": 76, "symmetry": "B3g", "relative_intensity": null, "raman_active": true, "kinetic_energy": "Cl 78%, Zn 21%", "motion": "turns ZnCl₄ groups"}, {"frequency_cm-1": 84, "symmetry": "B2g", "relative_intensity": null, "raman_active": true, "kinetic_energy": "Cl 52%, Zn 47%", "motion": "shifts ZnCl₄ groups"}, {"frequency_cm-1": 85, "symmetry": "Au", "relative_intensity": null, "raman_active": false, "kinetic_energy": "Cl 76%, Li 15%", "motion": "turns ZnCl₄ groups"}, {"frequency_cm-1": 87, "symmetry": "B2u (∥ b)", "relative_intensity": 0, "raman_active": false, "kinetic_energy": "Cl 75%", "motion": "turns ZnCl₄ groups"}, {"frequency_cm-1": 88, "symmetry": "B1g", "relative_intensity": null, "raman_active": true, "kinetic_energy": "Cl 92%", "motion": "turns ZnCl₄ groups"}, {"frequency_cm-1": 98, "symmetry": "Au", "relative_intensity": null, "raman_active": false, "kinetic_energy": "Cl 76%, Zn 18%", "motion": "bends ZnCl₄ groups"}, {"frequency_cm-1": 103, "symmetry": "Ag", "relative_intensity": null, "raman_active": true, "kinetic_energy": "Cl 90%", "motion": "turns ZnCl₄ groups"}, {"frequency_cm-1": 104, "symmetry": "B2u (∥ b)", "relative_intensity": 8, "raman_active": false, "kinetic_energy": "Cl 71%, Zn 25%", "motion": "bends ZnCl₄ groups"}, {"frequency_cm-1": 105, "symmetry": "B3u (∥ a)", "relative_intensity": 3, "raman_active": false, "kinetic_energy": "Zn 46%, Cl 44%", "motion": "bends ZnCl₄ groups"}, {"frequency_cm-1": 107, "symmetry": "B2g", "relative_intensity": null, "raman_active": true, "kinetic_energy": "Cl 95%", "motion": "bends ZnCl₄ groups"}, {"frequency_cm-1": 110, "symmetry": "B3g", "relative_intensity": null, "raman_active": true, "kinetic_energy": "Cl 98%", "motion": "bends ZnCl₄ groups"}, {"frequency_cm-1": 111, "symmetry": "Au", "relative_intensity": null, "raman_active": false, "kinetic_energy": "Cl 78%, Li 22%", "motion": "turns ZnCl₄ groups"}, {"frequency_cm-1": 113, "symmetry": "B1u (∥ c)", "relative_intensity": 0, "raman_active": false, "kinetic_energy": "Cl 78%, Li 15%", "motion": "bends ZnCl₄ groups"}, {"frequency_cm-1": 114, "symmetry": "Ag", "relative_intensity": null, "raman_active": true, "kinetic_energy": "Cl 86%", "motion": "bends ZnCl₄ groups"}, {"frequency_cm-1": 114, "symmetry": "B1g", "relative_intensity": null, "raman_active": true, "kinetic_energy": "Cl 92%", "motion": "turns ZnCl₄ groups"}, {"frequency_cm-1": 125, "symmetry": "B1u (∥ c)", "relative_intensity": 0, "raman_active": false, "kinetic_energy": "Cl 87%", "motion": "turns ZnCl₄ groups"}, {"frequency_cm-1": 125, "symmetry": "B2g", "relative_intensity": null, "raman_active": true, "kinetic_energy": "Cl 98%", "motion": "turns ZnCl₄ groups"}, {"frequency_cm-1": 129, "symmetry": "B1g", "relative_intensity": null, "raman_active": true, "kinetic_energy": "Cl 97%", "motion": "bends ZnCl₄ groups"}, {"frequency_cm-1": 131, "symmetry": "B3u (∥ a)", "relative_intensity": 3, "raman_active": false, "kinetic_energy": "Cl 76%", "motion": "bends ZnCl₄ groups"}, {"frequency_cm-1": 131, "symmetry": "B2u (∥ b)", "relative_intensity": 13, "raman_active": false, "kinetic_energy": "Cl 63%, Li 37%", "motion": "turns ZnCl₄ groups"}, {"frequency_cm-1": 134, "symmetry": "B3g", "relative_intensity": null, "raman_active": true, "kinetic_energy": "Cl 66%, Li 28%"}, {"frequency_cm-1": 137, "symmetry": "B2u (∥ b)", "relative_intensity": 4, "raman_active": false, "kinetic_energy": "Cl 70%, Li 30%", "motion": "bends ZnCl₄ groups"}, {"frequency_cm-1": 139, "symmetry": "B2g", "relative_intensity": null, "raman_active": true, "kinetic_energy": "Cl 79%", "motion": "bends ZnCl₄ groups"}, {"frequency_cm-1": 143, "symmetry": "B1u (∥ c)", "relative_intensity": 6, "raman_active": false, "kinetic_energy": "Cl 63%, Zn 24%", "motion": "bends ZnCl₄ groups"}, {"frequency_cm-1": 144, "symmetry": "B3u (∥ a)", "relative_intensity": 0, "raman_active": false, "kinetic_energy": "Cl 72%, Zn 16%", "motion": "bends ZnCl₄ groups"}, {"frequency_cm-1": 146, "symmetry": "B1u (∥ c)", "relative_intensity": 0, "raman_active": false, "kinetic_energy": "Cl 79%", "motion": "bends ZnCl₄ groups"}, {"frequency_cm-1": 147, "symmetry": "Au", "relative_intensity": null, "raman_active": false, "kinetic_energy": "Cl 79%, Li 16%", "motion": "bends ZnCl₄ groups"}, {"frequency_cm-1": 150, "symmetry": "B3u (∥ a)", "relative_intensity": 25, "raman_active": false, "kinetic_energy": "Cl 81%, Li 18%"}, {"frequency_cm-1": 155, "symmetry": "Ag", "relative_intensity": null, "raman_active": true, "kinetic_energy": "Cl 87%", "motion": "bends ZnCl₄ groups"}, {"frequency_cm-1": 155, "symmetry": "Au", "relative_intensity": null, "raman_active": false, "kinetic_energy": "Li 63%, Cl 37%"}, {"frequency_cm-1": 157, "symmetry": "B1g", "relative_intensity": null, "raman_active": true, "kinetic_energy": "Cl 81%", "motion": "bends ZnCl₄ groups"}, {"frequency_cm-1": 158, "symmetry": "B3g", "relative_intensity": null, "raman_active": true, "kinetic_energy": "Li 52%, Cl 47%"}, {"frequency_cm-1": 165, "symmetry": "B2u (∥ b)", "relative_intensity": 43, "raman_active": false, "kinetic_energy": "Li 56%, Cl 42%"}, {"frequency_cm-1": 166, "symmetry": "B2u (∥ b)", "relative_intensity": 8, "raman_active": false, "kinetic_energy": "Li 70%, Cl 29%"}, {"frequency_cm-1": 169, "symmetry": "Ag", "relative_intensity": null, "raman_active": true, "kinetic_energy": "Cl 61%, Zn 20%, Li 20%", "motion": "bends ZnCl₄ groups"}, {"frequency_cm-1": 175, "symmetry": "B2g", "relative_intensity": null, "raman_active": true, "kinetic_energy": "Cl 78%, Zn 17%", "motion": "bends ZnCl₄ groups"}, {"frequency_cm-1": 176, "symmetry": "B3g", "relative_intensity": null, "raman_active": true, "kinetic_energy": "Cl 79%", "motion": "bends ZnCl₄ groups"}, {"frequency_cm-1": 183, "symmetry": "B3u (∥ a)", "relative_intensity": 48, "raman_active": false, "kinetic_energy": "Li 61%, Cl 37%"}, {"frequency_cm-1": 185, "symmetry": "Ag", "relative_intensity": null, "raman_active": true, "kinetic_energy": "Li 75%, Cl 21%"}, {"frequency_cm-1": 186, "symmetry": "B1u (∥ c)", "relative_intensity": 51, "raman_active": false, "kinetic_energy": "Li 81%, Cl 17%"}, {"frequency_cm-1": 197, "symmetry": "Au", "relative_intensity": null, "raman_active": false, "kinetic_energy": "Li 88%"}, {"frequency_cm-1": 200, "symmetry": "B1u (∥ c)", "relative_intensity": 4, "raman_active": false, "kinetic_energy": "Li 59%, Cl 35%"}, {"frequency_cm-1": 210, "symmetry": "B3u (∥ a)", "relative_intensity": 15, "raman_active": false, "kinetic_energy": "Li 80%, Cl 19%"}, {"frequency_cm-1": 210, "symmetry": "B2u (∥ b)", "relative_intensity": 0, "raman_active": false, "kinetic_energy": "Li 87%"}, {"frequency_cm-1": 219, "symmetry": "B1g", "relative_intensity": null, "raman_active": true, "kinetic_energy": "Li 62%, Cl 38%"}, {"frequency_cm-1": 225, "symmetry": "B1u (∥ c)", "relative_intensity": 70, "raman_active": false, "kinetic_energy": "Li 82%, Cl 17%"}, {"frequency_cm-1": 226, "symmetry": "Au", "relative_intensity": null, "raman_active": false, "kinetic_energy": "Li 65%, Cl 33%"}, {"frequency_cm-1": 231, "symmetry": "Ag", "relative_intensity": null, "raman_active": true, "kinetic_energy": "Li 85%"}, {"frequency_cm-1": 233, "symmetry": "B2g", "relative_intensity": null, "raman_active": true, "kinetic_energy": "Li 66%, Cl 31%"}, {"frequency_cm-1": 241, "symmetry": "B3u (∥ a)", "relative_intensity": 74, "raman_active": false, "kinetic_energy": "Li 53%, Cl 42%"}, {"frequency_cm-1": 250, "symmetry": "B1u (∥ c)", "relative_intensity": 38, "raman_active": false, "kinetic_energy": "Li 78%, Cl 20%"}, {"frequency_cm-1": 252, "symmetry": "B2u (∥ b)", "relative_intensity": 100, "raman_active": false, "kinetic_energy": "Li 77%, Cl 19%"}, {"frequency_cm-1": 253, "symmetry": "Au", "relative_intensity": null, "raman_active": false, "kinetic_energy": "Li 71%, Cl 24%"}, {"frequency_cm-1": 264, "symmetry": "Ag", "relative_intensity": null, "raman_active": true, "kinetic_energy": "Cl 68%, Zn 28%", "motion": "stretches Zn–Cl antisymmetrically"}, {"frequency_cm-1": 272, "symmetry": "B3g", "relative_intensity": null, "raman_active": true, "kinetic_energy": "Cl 70%, Zn 30%", "motion": "stretches Zn–Cl antisymmetrically"}, {"frequency_cm-1": 273, "symmetry": "B2g", "relative_intensity": null, "raman_active": true, "kinetic_energy": "Cl 58%, Zn 24%, Li 17%", "motion": "stretches Zn–Cl antisymmetrically"}, {"frequency_cm-1": 275, "symmetry": "B3u (∥ a)", "relative_intensity": 0, "raman_active": false, "kinetic_energy": "Cl 73%, Li 27%", "motion": "stretches Zn–Cl symmetrically"}, {"frequency_cm-1": 279, "symmetry": "B2u (∥ b)", "relative_intensity": 6, "raman_active": false, "kinetic_energy": "Cl 55%, Zn 25%, Li 20%", "motion": "stretches Zn–Cl antisymmetrically"}, {"frequency_cm-1": 279, "symmetry": "B1u (∥ c)", "relative_intensity": 4, "raman_active": false, "kinetic_energy": "Cl 91%", "motion": "stretches Zn–Cl symmetrically"}, {"frequency_cm-1": 281, "symmetry": "B2g", "relative_intensity": null, "raman_active": true, "kinetic_energy": "Cl 78%, Li 20%", "motion": "stretches Zn–Cl"}, {"frequency_cm-1": 286, "symmetry": "Ag", "relative_intensity": null, "raman_active": true, "kinetic_energy": "Cl 99%", "motion": "stretches Zn–Cl symmetrically"}, {"frequency_cm-1": 290, "symmetry": "B3u (∥ a)", "relative_intensity": 0, "raman_active": false, "kinetic_energy": "Cl 52%, Li 46%"}, {"frequency_cm-1": 292, "symmetry": "B1g", "relative_intensity": null, "raman_active": true, "kinetic_energy": "Cl 50%, Zn 30%, Li 19%", "motion": "stretches Zn–Cl antisymmetrically"}, {"frequency_cm-1": 306, "symmetry": "B3u (∥ a)", "relative_intensity": 6, "raman_active": false, "kinetic_energy": "Li 52%, Cl 31%, Zn 18%"}, {"frequency_cm-1": 307, "symmetry": "B2g", "relative_intensity": null, "raman_active": true, "kinetic_energy": "Cl 44%, Li 39%, Zn 17%", "motion": "stretches Zn–Cl antisymmetrically"}, {"frequency_cm-1": 311, "symmetry": "Au", "relative_intensity": null, "raman_active": false, "kinetic_energy": "Li 49%, Cl 30%, Zn 21%"}, {"frequency_cm-1": 315, "symmetry": "B1u (∥ c)", "relative_intensity": 17, "raman_active": false, "kinetic_energy": "Cl 55%, Zn 30%", "motion": "stretches Zn–Cl antisymmetrically"}, {"frequency_cm-1": 317, "symmetry": "Ag", "relative_intensity": null, "raman_active": true, "kinetic_energy": "Cl 68%, Zn 31%", "motion": "stretches Zn–Cl antisymmetrically"}, {"frequency_cm-1": 325, "symmetry": "B3u (∥ a)", "relative_intensity": 1, "raman_active": false, "kinetic_energy": "Li 78%"}, {"frequency_cm-1": 330, "symmetry": "B1u (∥ c)", "relative_intensity": 1, "raman_active": false, "kinetic_energy": "Cl 41%, Li 38%, Zn 21%", "motion": "stretches Zn–Cl antisymmetrically"}, {"frequency_cm-1": 331, "symmetry": "B2g", "relative_intensity": null, "raman_active": true, "kinetic_energy": "Cl 46%, Li 38%, Zn 16%"}, {"frequency_cm-1": 334, "symmetry": "B3u (∥ a)", "relative_intensity": 0, "raman_active": false, "kinetic_energy": "Li 38%, Cl 37%, Zn 25%", "motion": "stretches Zn–Cl antisymmetrically"}, {"frequency_cm-1": 350, "symmetry": "B1u (∥ c)", "relative_intensity": 1, "raman_active": false, "kinetic_energy": "Li 79%, Cl 16%"}]}, "ground_state": {"method": "r²SCAN", "program": "dft", "energy_above_hull_meV_per_atom": 0, "magnetic_order": "none"}, "notes_on_the_results": {"notes": ["The Born charges, as means over directions and each element's atoms, are 1.19 for Li, 1.89 for Zn and −1.07 for Cl. A line's dipole needn't follow from the mean Born charges, since their principal values run from −1.56 to −0.81 for Cl."]}, "run_times": {"this_property": ["r²SCAN DFPT Γ-point phonons, permittivity and Born charges with their ground state (28 atoms, 18 k-points, further k-points of its own for the field's response): 81 s on 16 vCPUs (Intel Xeon)."]}}